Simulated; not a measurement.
{"material": "amorphous Hf₀.₈Al₀.₂O₁.₉ on InP", "family": "amorphous insulators on silicon, germanium and other cubic channels", "design": {"channel": "InP", "host": "Hf", "guest": "Al", "share": 0.2, "nitrogen": 0}, "what": "one periodic stack of amorphous Hf₀.₈Al₀.₂O₁.₉ and InP(001), with two interfaces", "formula": "Al10Hf40In48O107P40", "method": "A stack is periodic, with two abrupt interfaces on InP(001), and has no native oxide, interlayer, hydrogen or fixed charge. Both of the channel's faces end in In. The insulator has just enough extra anions to take the electrons of the faces' cut bonds. The insulator was melted and quenched between the faces by the learned potential PET-MAD, with every mass set to 25 u, under restraints that keep the channel whole, its back bonds free of anions, the anions apart and the film unpolarised. Then r²SCAN relaxed it for up to about eight steps at one k-point, with the channel's inner planes held, and lined up the two sides by the potentials at their atoms. The insulator's edges are medians over 6 cells of the glass alone, which PET-MAD quenched and r²SCAN relaxed. They are from PBE0 with 1/ε∞ of exact exchange, in one snapshot of PET-MAD's zero-point and 300 K vibrations. The channel's edges are HSE06's at r²SCAN's lattice, with the valence edge raised as spin–orbit coupling raises r²SCAN's. The code is our DFT code, but for the channel's lattice and spin–orbit shift and the glass's ε∞, which are VASP's.", "check_against_measurements": {"summary": "This method failed its check, against internal photoemission from one group on 12 channels and photoemission from seven groups on silicon. Between channels, a change in the insulator's conduction edge over the channel's valence edge was 0.68 eV off (root mean square), where 0.5 was allowed and predicting no change gives 0.70. A change of insulator was 0.69 eV off for electrons, against 0.64, and 0.87 for holes, against 0.92. Without silica, both were about twice as far off as predicting no change. Against internal photoemission, the conduction edges of insulators other than silica lay 0.5 eV too low on silicon, on average, and 0.5 eV too high on germanium. Barriers for holes were 0.7 eV too high on average, and Al₂O₃'s and HfO₂'s on silicon 0.9 to 2.3 eV too high. Nine of the alloy channels weren't compared, SiGe among them. The channel's gap, which the barrier for electrons subtracts, is unchecked, as are the density, the permittivity and the bonds.", "properties": {}}, "caveats": ["The potential feels no long-range field, and it sets where the ions near the interface end up, and so the interface's dipole. Melting eight pairs again in r²SCAN moved their mean barriers by up to 0.7 eV, and the standard errors leave that out.", "A stack has a gap if r²SCAN gives it over 0.3 eV at its one k-point. The others are averaged in, and the mean is unsound if they are the majority.", "By our own rule, a cell is partly crystallised if its cations' strongest Bragg peak is over half a perfect crystal's. Glassy ones have 0.15 to 0.4 of it, and some lie between.", "The hybrid's gaps of these glasses can miss those of real films by about 2 eV either way. Silica's is 9.9 eV against a measured 8.9 (Afanas'ev and Stesmans, 2000)."], "this_stack": {"electron_barrier_ev": 2.469, "hole_barrier_ev": 2.591, "r2scan_gap_at_one_k_point_ev": 1.647}, "mean_of_all_stacks": {"electron_barrier_ev": 2.784, "hole_barrier_ev": 2.277, "percent_with_a_gap": 100.0}, "partly_crystallised": false, "strongest_bragg_peak_of_the_cations": 0.257, "mean_atom_of_the_channel_faces": {"bonds_to_insulator_anions": 2.562, "bonds_to_insulator_cations": 0.062, "bonds_along_the_face": 0.0, "share_with_under_four_bonds": 0.062}, "largest_force_left_ev_angstrom": 0.353, "quench_ps": 13.8, "structure_from_learned_potential": {"lattice_angstrom": [[11.81, 0.0, 0.0], [0.0, 11.81, 0.0], [0.0, 0.0, 31.431]], "sites_fractional": [["In", 0.9729, 0.9935, 0.4574], ["In", 0.2891, 0.2961, 0.4793], ["In", 0.0314, 0.5266, 0.4629], ["In", 0.2612, 0.765, 0.481], ["In", 0.4903, 0.0012, 0.4745], ["In", 0.7245, 0.2338, 0.4894], ["In", 0.5242, 0.5321, 0.4617], ["In", 0.7563, 0.7538, 0.4638], ["P", 0.1396, 0.3753, 0.4245], ["P", 0.3801, 0.1409, 0.4272], ["P", 0.1299, 0.8776, 0.4221], ["P", 0.37, 0.6386, 0.4247], ["P", 0.6297, 0.3694, 0.4275], ["P", 0.8569, 0.1417, 0.4234], ["P", 0.6172, 0.8764, 0.4236], ["P", 0.8758, 0.6205, 0.4198], ["In", 0.0008, 0.2497, 0.3774], ["In", 0.2543, 0.0083, 0.3784], ["In", 0.004, 0.7549, 0.3754], ["In", 0.2542, 0.5037, 0.3754], ["In", 0.5037, 0.2534, 0.3767], ["In", 0.7474, 0.0023, 0.3766], ["In", 0.5005, 0.7526, 0.3747], ["In", 0.7479, 0.4931, 0.376], ["P", 0.125, 0.125, 0.3288], ["P", 0.375, 0.375, 0.3288], ["P", 0.125, 0.625, 0.3288], ["P", 0.375, 0.875, 0.3288], ["P", 0.625, 0.125, 0.3288], ["P", 0.875, 0.375, 0.3288], ["P", 0.625, 0.625, 0.3288], ["P", 0.875, 0.875, 0.3288], ["In", 0.0, 0.0, 0.2818], ["In", 0.25, 0.25, 0.2818], ["In", 0.0, 0.5, 0.2818], ["In", 0.25, 0.75, 0.2818], ["In", 0.5, 0.0, 0.2818], ["In", 0.75, 0.25, 0.2818], ["In", 0.5, 0.5, 0.2818], ["In", 0.75, 0.75, 0.2818], ["P", 0.125, 0.375, 0.2348], ["P", 0.375, 0.125, 0.2348], ["P", 0.125, 0.875, 0.2348], ["P", 0.375, 0.625, 0.2348], ["P", 0.625, 0.375, 0.2348], ["P", 0.875, 0.125, 0.2348], ["P", 0.625, 0.875, 0.2348], ["P", 0.875, 0.625, 0.2348], ["In", 0.0, 0.25, 0.1879], ["In", 0.25, 0.0, 0.1879], ["In", 0.0, 0.75, 0.1879], ["In", 0.25, 0.5, 0.1879], ["In", 0.5, 0.25, 0.1879], ["In", 0.75, 0.0, 0.1879], ["In", 0.5, 0.75, 0.1879], ["In", 0.75, 0.5, 0.1879], ["P", 0.125, 0.125, 0.1409], ["P", 0.375, 0.375, 0.1409], ["P", 0.125, 0.625, 0.1409], ["P", 0.375, 0.875, 0.1409], ["P", 0.625, 0.125, 0.1409], ["P", 0.875, 0.375, 0.1409], ["P", 0.625, 0.625, 0.1409], ["P", 0.875, 0.875, 0.1409], ["In", 0.0052, 0.9953, 0.0915], ["In", 0.2556, 0.2412, 0.0962], ["In", 0.003, 0.4988, 0.0953], ["In", 0.2519, 0.7475, 0.0924], ["In", 0.5037, 0.9959, 0.0919], ["In", 0.7496, 0.2495, 0.0935], ["In", 0.5038, 0.5006, 0.093], ["In", 0.7535, 0.7483, 0.0931], ["P", 0.1251, 0.3633, 0.0525], ["P", 0.3711, 0.1181, 0.0465], ["P", 0.1261, 0.8622, 0.0427], ["P", 0.3811, 0.6246, 0.0435], ["P", 0.624, 0.3736, 0.0428], ["P", 0.8811, 0.131, 0.0475], ["P", 0.6299, 0.8678, 0.0443], ["P", 0.89, 0.6303, 0.0454], ["In", 0.0185, 0.2397, 0.9988], ["In", 0.2491, 0.9902, 0.9972], ["In", 0.0002, 0.7514, 0.9878], ["In", 0.2699, 0.4672, 0.0097], ["In", 0.4877, 0.242, 0.9983], ["In", 0.7554, 0.0055, 0.0037], ["In", 0.5016, 0.753, 0.9939], ["In", 0.7856, 0.4771, 0.008], ["O", 0.5805, 0.924, 0.9044], ["Hf", 0.3037, 0.2163, 0.5774], ["O", 0.7727, 0.1071, 0.6846], ["O", 0.8037, 0.8541, 0.8899], ["Hf", 0.9241, 0.7904, 0.6895], ["Al", 0.687, 0.9291, 0.8674], ["O", 0.1369, 0.8401, 0.5391], ["O", 0.8532, 0.444, 0.6934], ["O", 0.1982, 0.7986, 0.8495], ["O", 0.1565, 0.1532, 0.7554], ["O", 0.4753, 0.1351, 0.9164], ["Hf", 0.0283, 0.528, 0.9284], ["O", 0.6748, 0.2994, 0.6746], ["O", 0.3847, 0.6979, 0.5318], ["O", 0.8183, 0.8573, 0.7327], ["Hf", 0.9751, 0.1357, 0.5683], ["O", 0.3777, 0.3655, 0.9681], ["Al", 0.4786, 0.375, 0.8265], ["Hf", 0.1185, 0.7408, 0.5954], ["Hf", 0.5154, 0.6463, 0.8812], ["O", 0.3178, 0.9326, 0.4937], ["Al", 0.8831, 0.3224, 0.9202], ["O", 0.947, 0.4264, 0.8878], ["O", 0.0028, 0.3232, 0.8131], ["Hf", 0.545, 0.7647, 0.5469], ["O", 0.5265, 0.2276, 0.8348], ["Hf", 0.3574, 0.8687, 0.8236], ["O", 0.0515, 0.7019, 0.6529], ["O", 0.9065, 0.6536, 0.9335], ["O", 0.587, 0.9754, 0.7156], ["Hf", 0.219, 0.6676, 0.8897], ["Hf", 0.1324, 0.2281, 0.6949], ["O", 0.6955, 0.0785, 0.8599], ["O", 0.451, 0.2594, 0.6094], ["O", 0.382, 0.7911, 0.8876], ["O", 0.0113, 0.9863, 0.7788], ["Hf", 0.1223, 0.1109, 0.9128], ["Hf", 0.861, 0.2612, 0.6753], ["O", 0.4335, 0.402, 0.7742], ["O", 0.2492, 0.9955, 0.9271], ["O", 0.7891, 0.0446, 0.9384], ["O", 0.7426, 0.2825, 0.9169], ["O", 0.5086, 0.4982, 0.5274], ["O", 0.6231, 0.1339, 0.9831], ["Hf", 0.0365, 0.4791, 0.8299], ["O", 0.2523, 0.3749, 0.6002], ["O", 0.9655, 0.2156, 0.7257], ["O", 0.0034, 0.5172, 0.6086], ["O", 0.6345, 0.1982, 0.5522], ["Hf", 0.0058, 0.1742, 0.7881], ["O", 0.5475, 0.6916, 0.6026], ["Hf", 0.7608, 0.58, 0.7125], ["O", 0.7981, 0.6877, 0.6589], ["O", 0.1233, 0.0603, 0.5909], ["O", 0.2493, 0.4538, 0.5203], ["O", 0.0369, 0.0451, 0.5155], ["O", 0.9943, 0.477, 0.5241], ["O", 0.635, 0.6595, 0.5043], ["Hf", 0.2792, 0.4974, 0.7437], ["Hf", 0.687, 0.1975, 0.8095], ["O", 0.7403, 0.4169, 0.5164], ["O", 0.2497, 0.2201, 0.9007], ["Hf", 0.8728, 0.3928, 0.5572], ["O", 0.9869, 0.2185, 0.9307], ["Hf", 0.2116, 0.7309, 0.6944], ["Hf", 0.3596, 0.5394, 0.5577], ["O", 0.909, 0.4107, 0.968], ["Hf", 0.667, 0.0277, 0.5567], ["O", 0.6549, 0.0425, 0.6231], ["O", 0.4436, 0.8752, 0.7671], ["O", 0.8826, 0.5622, 0.8219], ["O", 0.1288, 0.1146, 0.9789], ["O", 0.3728, 0.7342, 0.6671], ["O", 0.2217, 0.9411, 0.7956], ["O", 0.6761, 0.4625, 0.7521], ["O", 0.8356, 0.1077, 0.7929], ["O", 0.7366, 0.3485, 0.8231], ["O", 0.208, 0.6066, 0.5818], ["Hf", 0.5964, 0.1124, 0.6801], ["Al", 0.0118, 0.7777, 0.5145], ["Hf", 0.8461, 0.9343, 0.7846], ["O", 0.5046, 0.7393, 0.8239], ["Hf", 0.118, 0.4468, 0.5696], ["O", 0.2799, 0.9012, 0.7077], ["O", 0.9221, 0.1466, 0.6316], ["O", 0.0351, 0.3462, 0.6675], ["O", 0.9008, 0.8425, 0.487], ["Al", 0.6559, 0.5153, 0.5449], ["O", 0.7062, 0.6418, 0.8642], ["O", 0.6199, 0.2138, 0.752], ["O", 0.6922, 0.8916, 0.8118], ["O", 0.4034, 0.8936, 0.9766], ["O", 0.5546, 0.6719, 0.9404], ["O", 0.1596, 0.4408, 0.9577], ["O", 0.329, 0.0454, 0.5793], ["Hf", 0.201, 0.0077, 0.534], ["Hf", 0.8072, 0.7337, 0.597], ["O", 0.5617, 0.733, 0.7106], ["O", 0.7117, 0.6585, 0.772], ["O", 0.0403, 0.639, 0.8701], ["O", 0.361, 0.5644, 0.8964], ["O", 0.5251, 0.9296, 0.5371], ["O", 0.1635, 0.4875, 0.8804], ["O", 0.0984, 0.6756, 0.4891], ["O", 0.0203, 0.9531, 0.9011], ["Hf", 0.3631, 0.3525, 0.6557], ["O", 0.8319, 0.0331, 0.573], ["Hf", 0.2595, 0.0122, 0.6394], ["O", 0.6439, 0.5252, 0.6667], ["O", 0.411, 0.507, 0.6185], ["O", 0.7046, 0.8329, 0.5643], ["Hf", 0.4176, 0.9505, 0.9166], ["O", 0.1305, 0.0557, 0.6812], ["O", 0.1401, 0.6745, 0.945], ["O", 0.8687, 0.2385, 0.5297], ["O", 0.2588, 0.1971, 0.6451], ["O", 0.8689, 0.8888, 0.6401], ["O", 0.5538, 0.4966, 0.8442], ["O", 0.934, 0.8294, 0.826], ["O", 0.9588, 0.7412, 0.5664], ["O", 0.4142, 0.2856, 0.5318], ["O", 0.9271, 0.6315, 0.7182], ["O", 0.4261, 0.0086, 0.6598], ["Al", 0.4023, 0.1794, 0.8691], ["Hf", 0.5978, 0.7844, 0.773], ["Hf", 0.4508, 0.8781, 0.7008], ["Hf", 0.8696, 0.697, 0.8699], ["O", 0.7688, 0.5805, 0.5737], ["O", 0.4329, 0.4787, 0.6975], ["Hf", 0.0789, 0.9233, 0.8381], ["O", 0.3754, 0.3366, 0.8626], ["O", 0.2076, 0.8485, 0.6289], ["O", 0.6628, 0.0619, 0.4916], ["Hf", 0.5547, 0.3588, 0.7275], ["Al", 0.8143, 0.0319, 0.6344], ["O", 0.2501, 0.3488, 0.7073], ["Hf", 0.4948, 0.6179, 0.6578], ["Hf", 0.7153, 0.5168, 0.8149], ["O", 0.4679, 0.2471, 0.6905], ["O", 0.1634, 0.4931, 0.7884], ["Hf", 0.0075, 0.5169, 0.6722], ["O", 0.2923, 0.6669, 0.7447], ["O", 0.0767, 0.8297, 0.7196], ["O", 0.8943, 0.8855, 0.9774], ["Hf", 0.1522, 0.9795, 0.7385], ["O", 0.3852, 0.0188, 0.8529], ["O", 0.0829, 0.0968, 0.8458], ["O", 0.2215, 0.1781, 0.5217], ["Al", 0.8863, 0.937, 0.9255], ["Hf", 0.2853, 0.3902, 0.9124], ["O", 0.1685, 0.5544, 0.6943], ["Al", 0.5359, 0.2993, 0.566], ["O", 0.0334, 0.3002, 0.5736], ["Hf", 0.6566, 0.1421, 0.9199], ["Al", 0.6909, 0.4079, 0.6356], ["O", 0.8222, 0.3568, 0.6172], ["O", 0.6141, 0.415, 0.5878]]}, "structure_after_r2scan": {"lattice_angstrom": [[11.81, 0.0, 0.0], [0.0, 11.81, 0.0], [0.0, 0.0, 31.431]], "sites_fractional": [["In", 0.9761, 0.995, 0.4571], ["In", 0.291, 0.3045, 0.483], ["In", 0.0267, 0.5272, 0.4637], ["In", 0.2551, 0.7597, 0.4803], ["In", 0.4889, 0.9949, 0.4734], ["In", 0.7081, 0.2302, 0.4932], ["In", 0.5347, 0.5348, 0.4683], ["In", 0.753, 0.7706, 0.4594], ["P", 0.138, 0.3753, 0.4261], ["P", 0.3792, 0.1448, 0.4297], ["P", 0.1301, 0.8764, 0.4218], ["P", 0.3726, 0.6312, 0.4272], ["P", 0.6305, 0.3711, 0.4295], ["P", 0.8568, 0.1446, 0.4251], ["P", 0.6142, 0.887, 0.4184], ["P", 0.8729, 0.6247, 0.4202], ["In", 0.0008, 0.2501, 0.3784], ["In", 0.2559, 0.01, 0.3792], ["In", 0.0035, 0.7538, 0.3754], ["In", 0.2539, 0.5024, 0.3768], ["In", 0.5035, 0.2542, 0.378], ["In", 0.7527, 0.0087, 0.3757], ["In", 0.4974, 0.7487, 0.3756], ["In", 0.7482, 0.4936, 0.3766], ["P", 0.125, 0.125, 0.3288], ["P", 0.375, 0.375, 0.3288], ["P", 0.125, 0.625, 0.3288], ["P", 0.375, 0.875, 0.3288], ["P", 0.625, 0.125, 0.3288], ["P", 0.875, 0.375, 0.3288], ["P", 0.625, 0.625, 0.3288], ["P", 0.875, 0.875, 0.3288], ["In", 0.0, 0.0, 0.2818], ["In", 0.25, 0.25, 0.2818], ["In", 0.0, 0.5, 0.2818], ["In", 0.25, 0.75, 0.2818], ["In", 0.5, 0.0, 0.2818], ["In", 0.75, 0.25, 0.2818], ["In", 0.5, 0.5, 0.2818], ["In", 0.75, 0.75, 0.2818], ["P", 0.125, 0.375, 0.2348], ["P", 0.375, 0.125, 0.2348], ["P", 0.125, 0.875, 0.2348], ["P", 0.375, 0.625, 0.2348], ["P", 0.625, 0.375, 0.2348], ["P", 0.875, 0.125, 0.2348], ["P", 0.625, 0.875, 0.2348], ["P", 0.875, 0.625, 0.2348], ["In", 0.0, 0.25, 0.1879], ["In", 0.25, 0.0, 0.1879], ["In", 0.0, 0.75, 0.1879], ["In", 0.25, 0.5, 0.1879], ["In", 0.5, 0.25, 0.1879], ["In", 0.75, 0.0, 0.1879], ["In", 0.5, 0.75, 0.1879], ["In", 0.75, 0.5, 0.1879], ["P", 0.125, 0.125, 0.1409], ["P", 0.375, 0.375, 0.1409], ["P", 0.125, 0.625, 0.1409], ["P", 0.375, 0.875, 0.1409], ["P", 0.625, 0.125, 0.1409], ["P", 0.875, 0.375, 0.1409], ["P", 0.625, 0.625, 0.1409], ["P", 0.875, 0.875, 0.1409], ["In", 0.0044, 0.995, 0.0917], ["In", 0.2561, 0.2407, 0.0961], ["In", 0.0033, 0.4976, 0.0957], ["In", 0.252, 0.7464, 0.0924], ["In", 0.5034, 0.9952, 0.0915], ["In", 0.7475, 0.2501, 0.0933], ["In", 0.5036, 0.4987, 0.0925], ["In", 0.7531, 0.7475, 0.0933], ["P", 0.1222, 0.3603, 0.0528], ["P", 0.3674, 0.1146, 0.046], ["P", 0.12, 0.8567, 0.0434], ["P", 0.3773, 0.6204, 0.0431], ["P", 0.6146, 0.3649, 0.0413], ["P", 0.8783, 0.1294, 0.0478], ["P", 0.627, 0.8638, 0.0442], ["P", 0.8843, 0.6218, 0.0454], ["In", 0.0147, 0.2383, 0.9989], ["In", 0.2426, 0.9853, 0.9988], ["In", 0.9925, 0.7426, 0.9895], ["In", 0.2642, 0.4633, 0.0086], ["In", 0.4775, 0.2308, 0.9928], ["In", 0.7526, 0.0022, 0.0044], ["In", 0.4984, 0.7481, 0.994], ["In", 0.7754, 0.4707, 0.0081], ["O", 0.5809, 0.9397, 0.9099], ["Hf", 0.2159, 0.2163, 0.5868], ["O", 0.7675, 0.0886, 0.6859], ["O", 0.793, 0.8447, 0.8922], ["Hf", 0.9111, 0.7777, 0.6906], ["Al", 0.6798, 0.9237, 0.8696], ["O", 0.1212, 0.8453, 0.5422], ["O", 0.8411, 0.4314, 0.6938], ["O", 0.1939, 0.7908, 0.8546], ["O", 0.1436, 0.1403, 0.7589], ["O", 0.4641, 0.1394, 0.9201], ["Hf", 0.0126, 0.5139, 0.9303], ["O", 0.6724, 0.2796, 0.6795], ["O", 0.3633, 0.6989, 0.5333], ["O", 0.8101, 0.8449, 0.7351], ["Hf", 0.9562, 0.1303, 0.5659], ["O", 0.3691, 0.3621, 0.9666], ["Al", 0.4659, 0.3642, 0.8266], ["Hf", 0.1054, 0.7423, 0.5965], ["Hf", 0.5045, 0.6367, 0.881], ["O", 0.3097, 0.9306, 0.4918], ["Al", 0.8716, 0.3104, 0.9207], ["O", 0.9319, 0.4165, 0.8884], ["O", 0.9928, 0.3108, 0.8146], ["Hf", 0.5364, 0.7473, 0.546], ["O", 0.5158, 0.2193, 0.8366], ["Hf", 0.3514, 0.8642, 0.8256], ["O", 0.0335, 0.6883, 0.6516], ["O", 0.8929, 0.6416, 0.9342], ["O", 0.584, 0.9585, 0.7178], ["Hf", 0.1979, 0.6521, 0.8903], ["Hf", 0.1207, 0.2181, 0.7], ["O", 0.6895, 0.0716, 0.8594], ["O", 0.388, 0.256, 0.5989], ["O", 0.3938, 0.7965, 0.8874], ["O", 1.0, 0.9724, 0.7811], ["Hf", 0.1127, 0.1008, 0.9142], ["Hf", 0.8527, 0.2466, 0.6769], ["O", 0.4208, 0.3903, 0.7742], ["O", 0.2433, 0.9897, 0.9289], ["O", 0.788, 0.0399, 0.9386], ["O", 0.7311, 0.2729, 0.9177], ["O", 0.5182, 0.558, 0.5375], ["O", 0.6176, 0.1228, 0.9838], ["Hf", 0.022, 0.4678, 0.8304], ["O", 0.216, 0.3828, 0.6084], ["O", 0.9532, 0.2041, 0.7284], ["O", 0.974, 0.4986, 0.6082], ["O", 0.5891, 0.182, 0.5489], ["Hf", 0.9918, 0.1609, 0.7906], ["O", 0.5471, 0.6884, 0.6065], ["Hf", 0.748, 0.5658, 0.7131], ["O", 0.78, 0.6773, 0.6611], ["O", 0.1107, 0.076, 0.5911], ["O", 0.2254, 0.4549, 0.5215], ["O", 0.0386, 0.0529, 0.5148], ["O", 0.9754, 0.4724, 0.5234], ["O", 0.623, 0.6895, 0.4929], ["Hf", 0.2661, 0.4902, 0.7444], ["Hf", 0.672, 0.1861, 0.8085], ["O", 0.7128, 0.4079, 0.5239], ["O", 0.2396, 0.2107, 0.9018], ["Hf", 0.8549, 0.401, 0.561], ["O", 0.9803, 0.2112, 0.9306], ["Hf", 0.1997, 0.721, 0.6947], ["Hf", 0.3485, 0.5349, 0.5565], ["O", 0.9, 0.4, 0.9687], ["Hf", 0.6499, 0.0146, 0.557], ["O", 0.6451, 0.0392, 0.6236], ["O", 0.4365, 0.8703, 0.7695], ["O", 0.8688, 0.551, 0.8231], ["O", 0.1197, 0.1074, 0.9801], ["O", 0.3618, 0.7285, 0.668], ["O", 0.2111, 0.9264, 0.7977], ["O", 0.6615, 0.4492, 0.7531], ["O", 0.8219, 0.0961, 0.7924], ["O", 0.7251, 0.3352, 0.8218], ["O", 0.1924, 0.606, 0.5825], ["Hf", 0.5918, 0.1, 0.6835], ["Al", 0.0009, 0.7782, 0.5163], ["Hf", 0.8349, 0.9226, 0.7869], ["O", 0.4915, 0.7224, 0.8225], ["Hf", 0.1019, 0.455, 0.5686], ["O", 0.2712, 0.8953, 0.7095], ["O", 0.9083, 0.1382, 0.6302], ["O", 0.0224, 0.333, 0.6697], ["O", 0.8976, 0.8485, 0.4869], ["Al", 0.6355, 0.4924, 0.5591], ["O", 0.692, 0.6319, 0.8649], ["O", 0.5955, 0.2003, 0.7516], ["O", 0.6817, 0.8779, 0.8149], ["O", 0.3976, 0.8879, 0.9781], ["O", 0.5445, 0.6646, 0.9399], ["O", 0.1475, 0.4277, 0.9583], ["O", 0.3073, 0.0244, 0.5845], ["Hf", 0.2049, 0.0034, 0.5344], ["Hf", 0.7925, 0.7286, 0.5995], ["O", 0.5489, 0.7205, 0.7123], ["O", 0.7009, 0.6452, 0.7727], ["O", 0.0271, 0.6291, 0.8708], ["O", 0.3453, 0.5592, 0.8957], ["O", 0.5163, 0.9147, 0.5339], ["O", 0.1473, 0.4748, 0.8809], ["O", 0.0897, 0.6768, 0.4911], ["O", 0.0141, 0.9393, 0.9036], ["Hf", 0.3452, 0.35, 0.6543], ["O", 0.8181, 0.0237, 0.5719], ["Hf", 0.2568, 0.0031, 0.6445], ["O", 0.6262, 0.5033, 0.6695], ["O", 0.3951, 0.5068, 0.6174], ["O", 0.6919, 0.8251, 0.5659], ["Hf", 0.4119, 0.9469, 0.9187], ["O", 0.1178, 0.0459, 0.6843], ["O", 0.1251, 0.66, 0.9468], ["O", 0.8542, 0.243, 0.5337], ["O", 0.2416, 0.1877, 0.6513], ["O", 0.8543, 0.8751, 0.6395], ["O", 0.5415, 0.4843, 0.8448], ["O", 0.9238, 0.8176, 0.8287], ["O", 0.9436, 0.7335, 0.5667], ["O", 0.4263, 0.3684, 0.5236], ["O", 0.9145, 0.6189, 0.7182], ["O", 0.4214, 0.0043, 0.6646], ["Al", 0.3903, 0.1739, 0.871], ["Hf", 0.5894, 0.7724, 0.7742], ["Hf", 0.4423, 0.8683, 0.704], ["Hf", 0.8554, 0.6861, 0.8716], ["O", 0.7543, 0.5657, 0.5783], ["O", 0.4154, 0.4733, 0.6975], ["Hf", 0.0693, 0.9101, 0.8403], ["O", 0.3592, 0.3284, 0.8615], ["O", 0.1905, 0.843, 0.6336], ["O", 0.6669, 0.0532, 0.4932], ["Hf", 0.5384, 0.3526, 0.7267], ["Al", 0.8029, 0.0219, 0.6337], ["O", 0.2386, 0.3412, 0.7092], ["Hf", 0.4839, 0.6128, 0.6585], ["Hf", 0.7022, 0.5044, 0.8156], ["O", 0.4654, 0.2497, 0.6816], ["O", 0.1496, 0.4855, 0.7893], ["Hf", 0.9933, 0.5043, 0.6724], ["O", 0.2798, 0.6597, 0.7453], ["O", 0.0649, 0.8184, 0.7193], ["O", 0.8859, 0.8757, 0.9791], ["Hf", 0.1399, 0.9666, 0.7405], ["O", 0.3775, 0.017, 0.8551], ["O", 0.0702, 0.0833, 0.8476], ["O", 0.2446, 0.1744, 0.5249], ["Al", 0.8789, 0.9265, 0.9273], ["Hf", 0.2723, 0.3812, 0.9121], ["O", 0.1541, 0.5467, 0.6951], ["Al", 0.4963, 0.2878, 0.5644], ["O", 0.0516, 0.2859, 0.5692], ["Hf", 0.6479, 0.1297, 0.9205], ["Al", 0.6728, 0.3835, 0.6397], ["O", 0.8034, 0.3425, 0.618], ["O", 0.5831, 0.3875, 0.5947]]}, "definitions": "The barrier for holes is the channel's valence edge less the insulator's, and that for electrons is the insulator's conduction edge less the channel's. By our own rule, the glass's valence edge passes over one filled level for every 20 anions, which in oxides usually puts it 0.2 to 0.7 eV under the highest, and with nitrogen can put it further. Its conduction edge passes over up to as many empty levels that are spread over fewer than ten atoms.", "run_times": ["r²SCAN and HSE06 on the channel's crystal in our DFT code (8 atoms): 28 s on 16 vCPUs (AMD EPYC).", "melt, quench and vibrations of the glass with PET-MAD, 6 runs (116 atoms): 1,861 to 2,797 s each on 4 vCPUs (AMD EPYC).", "r²SCAN relaxation of the glass in our DFT code, 6 runs (116 atoms): 190 to 754 s each on 16 vCPUs (AMD EPYC, Intel Xeon).", "levels of the glass in our DFT code, once with HSE06 and twice with dielectric-dependent PBE0, 6 runs (116 atoms): 586 to 992 s each on 16 vCPUs (AMD EPYC, Intel Xeon).", "melt and quench of the insulator on the channel with PET-MAD, 10 runs (245 atoms): 903 to 2,531 s each on 16 vCPUs (AMD EPYC, Intel Xeon).", "r²SCAN relaxation of the stack in our DFT code, 10 runs (245 atoms): 271 to 1,148 s each on 16 vCPUs (AMD EPYC, Intel Xeon)."]}